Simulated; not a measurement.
{"formula": "Pd8ZnP2", "space_group": "C2/m", "property": "relaxed structure and formation energy", "method": {"name": "r²SCAN", "program": "dft", "known_error": "On alloys and other crystals with few anions or none in our tests, it missed measured formation enthalpies by 0.05 eV per atom and volumes by 1.5% on average. Its competing phases and elements may have used any of our builds. Put on one zero, their energies agreed within 0.13 meV per atom in nine of ten, but about one magnetic run in fifty ended in another state."}, "notes": ["A learned potential took the relaxation's first steps, and DFT finished it. No distortion of lower symmetry was looked for, except any that an order of spins or orbitals brings, so the crystal may be unstable against one.", "The hull is built from a list of measured and predicted phases of these elements, in the same method. Most of those were relaxed by a learned potential and then loosely by DFT, which in a few left the potential's cell as it was.", "In our tests the cohesive energies of 22 transition metals missed by 0.4 eV per atom on average, and a compound carries its elements' errors in proportion.", "The states at the Fermi level are averaged over about 0.1 eV.", "A label such as Pd1 counts that element's sites, in the structure's order.", "The formation energy is relative to fcc Pd (ferromagnetic in r²SCAN, unlike the real metal; the moments lower that metal by about 10 meV per Pd atom), hcp Zn and black P (measured enthalpies usually start from red P or else from white P, which lies higher).", "Our list of phases has no other structure of this formula, so none was compared."], "values": {"formation_energy_eV_per_atom": -0.481, "energy_above_hull_meV_per_atom": 29, "cohesive_energy_eV_per_atom": 4.21, "band_gap_eV": 0.0, "states_at_fermi_level_per_eV_per_atom": 0.32, "unenhanced_sommerfeld_coefficient_mJ_per_K2_per_mol_of_atoms": 0.76, "density_g_per_cm3": 10.02, "volume_Å3_per_atom": 14.75, "magnetic_order": "none", "dimensions_of_bonding": 3, "is_polar": false, "nearest_neighbours_Å": {"Pd–P": 2.33, "Pd–Zn": 2.58}, "neighbours": {"Pd1": "2 P at 2.33 Å (138° apart), 1 Zn at 2.58 Å and 8 Pd at 2.81 to 3.04 Å", "Pd2": "2 P at 2.37 Å (106° apart), 1 Zn at 2.65 Å and 8 Pd at 2.70 to 3.04 Å", "Pd3": "2 P at 2.40 and 2.46 Å (108° apart), 8 Pd at 2.74 to 2.93 Å and 2 Zn at 2.90 and 2.93 Å", "Zn": "12 Pd at 2.58 to 2.93 Å [cuboctahedron]", "P": "8 Pd at 2.33 to 2.46 Å [PPd₈ square antiprism]"}, "lowest_mixture_of_other_formulas": [{"formula": "Pd5ZnP", "space_group": "P4/mmm", "share_of_atoms": 0.636, "formation_energy_eV_per_atom": -0.509, "structure_is_from": "the Materials Project"}, {"formula": "Pd3P", "space_group": "Pnma", "share_of_atoms": 0.364, "formation_energy_eV_per_atom": -0.509, "structure_is_from": "the Materials Project"}], "energy_above_that_mixture_meV_per_atom": 29}, "structure": {"cell": {"a": 7.265, "b": 10.614, "c": 4.358, "beta": 105.1}, "sites": [["Pd", "4g", 0, 0.243, 0], ["Pd", "4i", 0.3772, 0, 0.1856], ["Pd", "8j", 0.1954, 0.129, 0.59], ["Zn", "2a", 0, 0, 0], ["P", "4h", 0, 0.3219, 0.5]], "relaxed_in": "r²SCAN", "before_relaxation": {"source": "a calculated one from the Alexandria database", "space_group": "C2/m", "cell": {"a": 7.316, "b": 10.683, "c": 4.414, "beta": 105.28}, "sites": [["Pd", "4g", 0, 0.2437, 0], ["Pd", "4i", 0.3779, 0, 0.1867], ["Pd", "8j", 0.1962, 0.1289, 0.5909], ["Zn", "2a", 0, 0, 0], ["P", "4h", 0, 0.321, 0.5]]}}, "notes_on_the_results": {"notes": ["No lower state came from starting with parallel spins."]}, "run_times": {"relaxation_and_ground_state": ["The learned potential PET-MAD, first guess at the structure, which DFT may not use (11 atoms): 11 s on 4 vCPUs (Intel Xeon).", "r²SCAN single point, 2 runs (11 atoms): 13 s (200 k-points, light settings) and 14 s (72 k-points, spin-polarised) on 4 vCPUs (AMD EPYC).", "r²SCAN single point, 3 runs (11 atoms): from 8 s (200 k-points, spin-polarised, light settings) to 14 s (588 k-points) on 16 vCPUs (AMD EPYC), summing to 31 s.", "r²SCAN relaxation, 2 runs (11 atoms, 5 steps): 11 s (250 k-points) and 23 s (588 k-points) on 16 vCPUs (AMD EPYC).", "r²SCAN single point with band energies (11 atoms, 288 k-points, bands at 382 k-points): 24 s on 16 vCPUs (Intel Xeon).", "Together these used 26 vCPU-minutes."]}}